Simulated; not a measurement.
{"formula": "CuMgP2O7", "space_group": "C2", "property": "relaxed structure and formation energy", "method": {"name": "r²SCAN", "program": "dft", "known_error": "On oxides and halides in our tests, it missed measured formation enthalpies by 0.07 eV per atom and volumes by 1% on average. Its competing phases and elements may have used any of our builds. Put on one zero, their energies agreed within 0.13 meV per atom in nine of ten, but about one magnetic run in fifty ended in another state."}, "notes": ["A learned potential took the relaxation's first steps, and DFT finished it. No distortion of lower symmetry was looked for, except any that an order of spins or orbitals brings, so the crystal may be unstable against one.", "The hull is built from a list of measured and predicted phases of these elements, in the same method. Most of those were relaxed by a learned potential and then loosely by DFT, which in a few left the potential's cell as it was.", "In our tests the cohesive energies of 22 transition metals missed by 0.4 eV per atom on average, and a compound carries its elements' errors in proportion.", "A label such as O1 counts that element's sites, in the structure's order.", "The formation energy is relative to fcc Cu, hcp Mg, black P (measured enthalpies usually start from red P or else from white P, which lies higher) and O₂ molecules.", "Its gap is called direct or indirect in the zone of the magnetic cell, which is twice as large as the crystal's primitive cell and folds its bands.", "r²SCAN can choose the wrong magnetic order, or give one to a crystal that really has none."], "caution": "Some of these results are doubtful; see the notes after them.", "values": {"formation_energy_eV_per_atom": -2.281, "energy_above_hull_meV_per_atom": 22, "cohesive_energy_eV_per_atom": 5.21, "band_gap_eV": 1.43, "gap_is_direct": true, "least_direct_gap_eV": 1.43, "density_g_per_cm3": 3.69, "volume_Å3_per_atom": 10.7, "magnetic_order": "antiferromagnetic", "kind_of_order_is_decided_in_this_method": true, "net_moment_μB_per_formula_unit": 0.0, "dimensions_of_bonding": 3, "is_polar": true, "nearest_neighbours_Å": {"P–O": 1.49, "Mg–O": 1.96, "Cu–O": 2.0}, "neighbours": {"Cu": "6 O (2 at 2.00, 2 at 2.02 and 2 at 2.57 Å)", "Mg": "6 O (2 at 1.96, 2 at 2.02 and 2 at 2.26 Å) [MgO₆ octahedron, uneven bonds, angles 81 to 108°]", "P": "4 O at 1.49 to 1.58 Å", "O1": "2 P at 1.58 Å (155° apart)", "O2": "1 P at 1.53 Å, 1 Mg at 2.02 Å and 1 Cu at 2.02 Å", "O3": "1 P at 1.49 Å, 1 Mg at 1.96 Å and 1 Cu at 2.57 Å", "O4": "1 P at 1.54 Å, 1 Cu at 2.00 Å (P–O–Cu 126°) and 1 Mg at 2.26 Å"}, "shortest_distances_of_other_pairs_Å": {"Cu–Mg": 3.08}, "lowest_mixture_of_other_formulas": [{"formula": "Cu2P2O7", "space_group": "C2/c", "share_of_atoms": 0.5, "formation_energy_eV_per_atom": -1.811, "structure_is_from": "the Materials Project"}, {"formula": "Mg2P2O7", "space_group": "P2_1/c", "share_of_atoms": 0.5, "formation_energy_eV_per_atom": -2.772, "structure_is_from": "the Materials Project"}], "energy_above_that_mixture_meV_per_atom": 11}, "structure": {"cell": {"a": 6.599, "b": 8.191, "c": 4.541, "beta": 106.4}, "sites": [["Cu", "2a", 0, 0, 0], ["Mg", "2a", 0, 0.3759, 0], ["P", "4c", 0.2085, 0.6982, 0.408], ["O", "2b", 0, 0.7394, 0.5], ["O", "4c", 0.1199, 0.1884, 0.2835], ["O", "4c", 0.1928, 0.5407, 0.2369], ["O", "4c", 0.2302, 0.8468, 0.212]], "relaxed_in": "r²SCAN", "before_relaxation": {"source": "a calculated one from the Open Quantum Materials Database", "space_group": "C2", "cell": {"a": 6.565, "b": 8.172, "c": 4.507, "beta": 105.83}, "sites": [["Cu", "2a", 0, 0, 0], ["Mg", "2a", 0, 0.3779, 0], ["P", "4c", 0.211, 0.6992, 0.4075], ["O", "2b", 0, 0.7394, 0.5], ["O", "4c", 0.1171, 0.1897, 0.2831], ["O", "4c", 0.1955, 0.5421, 0.2305], ["O", "4c", 0.235, 0.852, 0.2171]]}}, "notes_on_the_results": {"notes": ["Through its 6 O, Cu shares edges with 3 Mg, and corners with 6 P. Through its 6 O, Mg shares edges with 3 Cu, and corners with 6 P. Through its 4 O, P shares corners with 3 Cu, 3 Mg and 1 P (P–O–P 155°).", "The crystal lies 22 meV per atom above another structure of this formula, one from the Materials Project in space group P-1. That structure has a formation energy of −2.303 eV per atom and 10.7 Å³ per atom, and is listed with 22 atoms in its primitive cell. On its own mesh of k-points, that structure's gap is 1.7 eV in r²SCAN (a full calculation may find another magnetic order, and a gap that differs by about 1 eV).", "Without a U, the gap in r²SCAN of a compound with moments on an open d shell can be several times too narrow."]}, "run_times": {"relaxation_and_ground_state": ["The learned potential PET-MAD, first guess at the structure, which DFT may not use (11 atoms): 19 s on 4 vCPUs (AMD EPYC).", "r²SCAN single point, 7 runs: from 7 s (11 atoms, 60 k-points, light settings) to 15 s (22 atoms, 30 k-points, spin-polarised, light settings) on 4 vCPUs (AMD EPYC), summing to 79 s.", "r²SCAN single point, 5 runs (spin-polarised): from 7 s (22 atoms, 32 k-points, light settings) to 23 s (22 atoms, 180 k-points) on 16 vCPUs (AMD EPYC), summing to 59 s.", "r²SCAN relaxation (11 atoms, 80 k-points, spin-polarised, 6 steps): 10 s on 16 vCPUs (AMD EPYC).", "r²SCAN single point with band energies, 2 runs (22 atoms, 180 k-points, spin-polarised): 16 s (bands at 14 k-points) and 31 s (bands at 91 k-points) on 16 vCPUs (AMD EPYC).", "Together these used 37 vCPU-minutes."]}}